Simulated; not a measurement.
{"formula": "Cs2Hg2MnCl4", "space_group": "I4/mmm", "property": "magnetic ground state among collinear orders", "method": {"name": "r²SCAN+rVV10", "program": "dft", "known_error": "On insulators without a U in our tests, it told rightly whether a magnet has a net moment or is an antiferromagnet in 124 of 135, missed measured ordered moments by 0.4 μB on average, and gave an order to 9 of 22 that really have none. Its competing phases and elements may have used any of our builds. Put on one zero, their energies agreed within 0.13 meV per atom in nine of ten, but about one magnetic run in fifty ended in another state."}, "notes": ["The moments are spins alone, and a site's is that within a sphere whose radius is about 0.4 of its atom's shortest bond.", "The values with spin–orbit coupling rest on a further run, with no atom moved and the spins started along c. All the others leave it out.", "Without a U, the gap in r²SCAN+rVV10 of a compound with moments on an open d shell can be several times too narrow.", "With spin–orbit coupling a gap in r²SCAN+rVV10 is usually too narrow, so it needn't be nearer the real one than the gap without."], "caution": "Some of these results are doubtful; see the notes after them.", "values": {"magnetic_order": "antiferromagnetic", "kind_of_order_is_decided_in_this_method": true, "net_moment_μB_per_formula_unit": 0.0, "site_moments_μB": {"Mn": [4.31, -4.31], "Cl": [0.03, -0.03]}, "with_spin_orbit": {"sizes_of_spin_moments_μB": {"Mn": 4.3}}, "without_it_on_the_same_k_points": {"sizes_of_spin_moments_μB": {"Mn": 4.31}}, "list_of_orders": [{"order": "the ground state's order (spins opposed in all of the Mn–Mn pairs at 7.06 Å)", "energy_meV_per_magnetic_atom": -14.8}, {"order": "spins opposed in half of the Mn–Mn pairs at 7.06 Å", "energy_meV_per_magnetic_atom": -7.8}, {"order": "parallel spins", "energy_meV_per_magnetic_atom": 0}]}, "structure": {"cell": {"a": 7.805, "c": 8.816}, "sites": [["Cs", "4d", 0, 0.5, 0.25], ["Hg", "4e", 0, 0, 0.327], ["Mn", "2a", 0, 0, 0], ["Cl", "8h", 0.2226, 0.2226, 0]], "relaxed_in": "r²SCAN+rVV10", "starting_structure": "a calculated one from the Alexandria database"}, "ground_state": {"method": "r²SCAN+rVV10", "program": "dft", "energy_above_hull_meV_per_atom": 86}, "notes_on_the_results": {"notes": ["By their coarse meshes of k-points, the list's energies can be several meV off.", "Spins are opposed in all of the Mn–Mn pairs at 7.06 Å and in none at 7.81 Å. The spins form alternating (001) layers, 4.4 Å apart. With its spins parallel, the net moment is 5.00 μB per formula unit, which counts the spin outside the spheres too.", "This is the lowest state found from three collinear starts. The list's distances and energies, per Mn, are from rougher runs with fewer k-points, on the structure relaxed from parallel spins. With the full k-points, and relaxed only where that promised a gain, this state lies 14.6 meV per Mn below parallel spins. Relaxing this order promised next to no gain, so its structure is the one to which the parallel start relaxed."]}}